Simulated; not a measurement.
{"formula": "La2IrCuAs2O2", "space_group": "P-4m2", "property": "relaxed structure and formation energy", "method": {"name": "r²SCAN", "program": "dft", "known_error": "On compounds other than oxides and halides in our tests, it missed measured formation enthalpies by 0.06 eV per atom and volumes by 1.6% on average. Its competing phases and elements may have used one too. Put on one zero, their energies agreed within 0.13 meV per atom in nine of ten, but about one magnetic run in fifty ended in another state."}, "notes": ["A learned potential took the relaxation's first steps, and DFT finished it. No distortion of lower symmetry was looked for, except any that an order of spins or orbitals brings, so the crystal may be unstable against one.", "The values with spin–orbit coupling rest on a further run, with no atom moved. All the others leave it out.", "The hull is built from a list of measured and predicted phases of these elements, in the same method. Most of those were relaxed by a learned potential and then loosely by DFT, which in a few left the potential's cell as it was.", "In our tests the cohesive energies of 22 transition metals missed by 0.4 eV per atom on average, and a compound carries its elements' errors in proportion.", "The states at the Fermi level are averaged over about 0.1 eV.", "A label such as O1 counts that element's sites, in the structure's order.", "Our list of phases has no other structure of this formula, so none was compared."], "values": {"formation_energy_eV_per_atom": -1.955, "energy_above_hull_meV_per_atom": 43, "cohesive_energy_eV_per_atom": 5.74, "band_gap_eV": 0.0, "states_at_fermi_level_per_eV_per_atom": 0.39, "unenhanced_sommerfeld_coefficient_mJ_per_K2_per_mol_of_atoms": 0.93, "density_g_per_cm3": 8.14, "volume_Å3_per_atom": 18.25, "magnetic_order": "none", "formation_energy_with_spin_orbit_eV_per_atom": -1.955, "band_gap_with_spin_orbit_eV": 0.0, "states_at_fermi_level_with_spin_orbit_per_eV_per_atom": 0.38, "dimensions_of_bonding": 3, "is_polar": false, "nearest_neighbours_Å": {"La–O": 2.39, "Cu–As": 2.44, "Ir–As": 2.44}, "neighbours": {"La": "4 O at 2.39 Å and 4 As at 3.42 Å [1 more As at 4.16 Å]", "Ir": "4 As at 2.44 Å and 4 Cu at 2.93 Å [IrAs₄ tetrahedron, angles 106 to 116°]", "Cu": "4 As at 2.44 Å and 4 Ir at 2.93 Å [CuAs₄ tetrahedron, angles 106 to 116°]", "As": "2 Ir at 2.44 Å, 2 Cu at 2.44 Å and 4 La at 3.42 Å", "O1": "4 La at 2.39 Å", "O2": "4 La at 2.39 Å"}, "shortest_distances_of_other_pairs_Å": {"La–Ir": 3.7, "La–Cu": 3.7, "La–La": 3.78}, "lowest_mixture_of_other_formulas": [{"formula": "La2O3", "space_group": "P-3m1", "share_of_atoms": 0.312, "formation_energy_eV_per_atom": -3.683, "structure_is_from": "the Materials Project"}, {"formula": "LaIrAsO", "space_group": "P4/nmm", "share_of_atoms": 0.25, "formation_energy_eV_per_atom": -2.051, "structure_is_from": "Alexandria"}, {"formula": "IrAs2", "space_group": "P2_1/c", "share_of_atoms": 0.188, "formation_energy_eV_per_atom": -0.555, "structure_is_from": "the Materials Project"}, {"formula": "LaAs", "space_group": "Fm-3m", "share_of_atoms": 0.125, "formation_energy_eV_per_atom": -1.838, "structure_is_from": "the Materials Project"}, {"formula": "Cu", "share_of_atoms": 0.125}], "energy_above_that_mixture_meV_per_atom": 43}, "structure": {"cell": {"a": 4.143, "c": 8.505}, "sites": [["La", "2g", 0, 0.5, 0.3598], ["Ir", "1a", 0, 0, 0], ["Cu", "1b", 0.5, 0.5, 0], ["As", "2g", 0, 0.5, 0.8484], ["O", "1c", 0.5, 0.5, 0.5], ["O", "1d", 0, 0, 0.5]], "relaxed_in": "r²SCAN", "before_relaxation": {"source": "a calculated one from the Open Quantum Materials Database", "space_group": "P-4m2", "cell": {"a": 4.144, "c": 8.473}, "sites": [["La", "2g", 0, 0.5, 0.3592], ["Ir", "1a", 0, 0, 0], ["Cu", "1b", 0.5, 0.5, 0], ["As", "2g", 0, 0.5, 0.8451], ["O", "1c", 0.5, 0.5, 0.5], ["O", "1d", 0, 0, 0.5]]}}, "notes_on_the_results": {"notes": ["Through its 4 As and 4 O, La shares faces with 4 La, edges with 4 La, 2 Ir and 2 Cu, and corners with 4 La, 4 Ir and 4 Cu. Through its 4 As, Ir shares edges with 4 La and 4 Cu, and corners with 8 La and 4 Ir (Ir–As–Ir 116°). Through its 4 As, Cu shares edges with 4 La and 4 Ir, and corners with 8 La and 4 Cu (Cu–As–Cu 116°).", "The formation energy is relative to double hcp La, fcc Ir, fcc Cu, black As (not its usual form) and O₂ molecules.", "No lower state came from starting with parallel or opposed spins. The first, coarse run had moments, which died in the relaxation."]}, "run_times": {"relaxation_and_ground_state": ["The learned potential PET-MAD, first guess at the structure, which DFT may not use (8 atoms): 13 s on 4 vCPUs (Intel Xeon).", "r²SCAN single point, 11 runs: from 10 s (8 atoms, 216 k-points, light settings) to 59 s (16 atoms, 144 k-points, spin-polarised, light settings) on 4 vCPUs (AMD EPYC), summing to 4.6 min.", "r²SCAN single point (16 atoms, 144 k-points, spin-polarised, light settings): 26 s on 16 vCPUs (AMD EPYC).", "r²SCAN relaxation, 3 runs (8 atoms): from 16 s (576 k-points, 5 steps) to 25 s (294 k-points, spin-polarised, 7 steps) on 16 vCPUs (AMD EPYC), summing to 64 s.", "r²SCAN single point with band energies (8 atoms, 294 k-points, bands at 160 k-points): 39 s on 4 vCPUs (AMD EPYC).", "r²SCAN single point with density of states (8 atoms, 128 k-points, 1,024-point k-mesh for the density of states): 19 s on 4 vCPUs (AMD EPYC).", "r²SCAN+SOC single point with density of states (8 atoms, 128 k-points, 1,024-point k-mesh for the density of states): 28 s on 16 vCPUs (AMD EPYC).", "Together these used 55 vCPU-minutes."]}}